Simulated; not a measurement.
{"formula": "LaVO4", "space_group": "P2_1/c", "property": "point defect", "of": {"defect": "N on O's site", "site": ["O", "4e", 0.3424, 0.6054, 0.0181]}, "method": {"name": "HSE06 supercell at one k-point, with the atoms held where r²SCAN left them after a search in PBEsol, and corrected for its size", "program": "VASP 6.6.1, with our DFT code for the band gap and the permittivities, and pydefect 0.10.1 for the correction", "known_error": "Only two deep acceptors' levels were checked, which were 0.06 and 0.13 eV deeper than measured."}, "notes": ["VASP then ran HSE06 on six of the defect's structures and on the perfect cell, with the atoms held. Those are the states that were stable in r²SCAN or might become so, and the hybrid hasn't tested any other charge. The valence-band top is the perfect cell's highest level, moved by r²SCAN's step from its k-point to the true top, and the gap of 5.2 eV is HSE06's by our DFT code.", "In such a compound of V, HSE06's gap may be too wide as well as too narrow, and the levels' depths err with it.", "The remaining notes are on the crystal's structure and ground state.", "A real form can lie above another if it is made at high pressure or temperature. DFT can also misrank two forms, as r²SCAN puts rutile above anatase, and hcp Co above bcc.", "In our tests on thirteen oxides of pentavalent V, the gap in r²SCAN was from 13% narrower than the measured one to 30% wider, and more often wider."], "caution": "Some of these results are doubtful; see the notes after them.", "structure": {"cell": {"a": 6.724, "b": 7.29, "c": 8.4, "beta": 125.73}, "sites": [["La", "4e", 0.1756, 0.1564, 0.2781], ["V", "4e", 0.3138, 0.6649, 0.1988], ["O", "4e", 0.1116, 0.6562, 0.6141], ["O", "4e", 0.1814, 0.0016, 0.7541], ["O", "4e", 0.3424, 0.6054, 0.0181], ["O", "4e", 0.391, 0.2202, 0.1183]], "relaxed_in": "r²SCAN", "starting_structure": "a measured one from the Crystallography Open Database"}, "values": {"host_band_gap_eV": 5.15, "stable_charges": [3, 1, -1], "further_charges_may_be_stable": true, "transition_levels": [{"charges": "+3/+1", "above_valence_band_eV": 1.93, "below_conduction_band_eV": 3.22}, {"charges": "+1/-1", "above_valence_band_eV": 2.23, "below_conduction_band_eV": 2.92}]}, "ground_state": {"method": "r²SCAN", "program": "our DFT code", "energy_above_hull_meV_per_atom": 10, "magnetic_order": "none"}, "notes_on_the_results": {"notes": ["Charges from +3 to −1 were calculated, in a supercell of 72 atoms whose images lie 9.9 Å apart. There, at one mean-value k-point, away from Γ, VASP relaxed 17 defect structures with PBEsol, and then, with r²SCAN, the best at each charge that the defect held. A relaxation stops, often at its first step in the second functional, once it is predicted to gain under 4 meV more in the first or 8 meV in the second, and that gain is counted. One that runs out of steps may have up to 50 meV left. The size correction (after Kumagai and Oba) uses a static permittivity of 13.4 to 18.7 by axis. Of three sites it is on the one that is lowest at a charge of −1, by 0.23 and 0.24 eV in PBEsol. Its other charges were started only there, and on another site its levels may differ. Of the four sites that O has, only three were calculated.", "As the Fermi level rises through the gap, the defect's charge goes from +3 to +1, then −1. (+3/+1) lies 1.93 eV above the valence-band top and 3.22 eV below the conduction-band bottom. It takes more than one electron at once (negative U), and there the charge +2 lies 0.18 eV higher. (+1/−1) lies 2.23 eV above the valence-band top and 2.92 eV below the conduction-band bottom. It takes more than one electron at once (negative U), and there the charge 0 lies 0.28 eV higher.", "Counting from the valence-band top, the study from r²SCAN's energies, in the same gap, has (+3/+1) at 1.79 eV; (+1/−1) at 2.14 eV.", "At a charge of −1, it has 1 V at 1.68 Å and 1 La at 2.49 Å, where O had 1 V at 1.69 Å and 1 La at 2.51 Å. At a charge of +1, it has 1 O at 1.45 Å, 1 V at 1.83 Å and 1 La at 2.53 Å, where O had 1 V at 1.69 Å and 1 La at 2.51 Å, and lies 0.8 Å off the site. At a charge of +3, it has 2 O at 1.44 Å, where O had 1 V at 1.69 Å and 1 La at 2.51 Å (of which 1 La is now 2.92 Å away and 1 V is now 2.00 Å away), and lies 1.0 Å off the site, and 2 O atoms have moved 0.8 to 0.9 Å off their sites.", "At a charge of −1, HSE06 leaves a force of 0.9 eV/Å, net of any in the perfect cell, on an atom, so that state might gain up to some tenths of an eV by relaxing.", "No charge more positive than +3 was calculated, though it may reach one, so a level may be missing. Only the nearest neighbours are listed, so longer bonds may be left out.", "The remaining notes are on the crystal's structure and ground state.", "The crystal lies 10 meV per atom above another structure of this formula, one from the Materials Project in space group I4_1/amd."]}, "run_times": {"this_property": ["Our DFT code, r²SCAN single point (24 atoms, 36 k-points): 26 s on 4 vCPUs (Intel Xeon).", "Our DFT code, HSE06 single point with band energies (24 atoms, 20 k-points, bands at 3 k-points): 2.5 min on 16 vCPUs (AMD EPYC).", "Our DFT code, r²SCAN single point with band energies (24 atoms, 60 k-points, bands at 4 k-points): 11 s on 16 vCPUs (AMD EPYC).", "Our DFT code, r²SCAN DFPT Γ-point phonons, permittivity and Born charges with their ground state (24 atoms, 36 k-points, further k-points of its own for the field's response): 1.7 min on 16 vCPUs (AMD EPYC).", "pydefect, finite-size charge corrections, 27 runs: 2 to 4 s each on 4 vCPUs, summing to 68 s.", "Its runs, timed or not, include those on the perfect crystal, and the semilocal search for the defect's structures."]}}